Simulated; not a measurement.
{"film": "amorphous In–Ga–Zn oxide (In:Ga:Zn = 1:3:2)", "defect": "an oxygen vacancy", "series": "Oxygen vacancies in amorphous In–Ga–Zn oxide (In:Ga:Zn = 1:3:2), from site to site", "method": "Plane-wave PAW DFT in our DFT code, at the one k-point (¼, ¼, ¼) and at the film's own fixed lattice. r²SCAN found the structures, with the middle of a smooth cutoff at 330 eV in the searches and then at 540 eV. HSE06, DD-PBE0 and HISS are single points at those structures, at 510 eV. DD-PBE0 has 1/ε∞ = 0.294 of exact exchange, by the film's calculated ε∞, and HISS is a double range-separated hybrid. An even number of electrons was relaxed without spin, and then tested for a lower magnetic state in r²SCAN, but in the hybrids only at saddles with a narrow gap. \"HSE06, relaxed\" is no single point, but has each structure converged again in HSE06. At each charge DFT relaxed starting structures about the site, and for a full shell that stayed there a learned potential proposed more. The lowest form at the site was taken, which needn't be the lowest in the cell. Where hops were searched, it then settled, step by step, into any lower minimum that it reaches with its electrons kept, either over less than 0.2 eV or, if that minimum is no hop away, by a way no higher than its lowest hop. Values are for the settled form unless they say otherwise. A vacancy lies at that O site of the perfect film which is left over when all O are matched to those by the least movement, so it can move while trapped electrons stay on some of the same metals. An ionised one often settles at another site, and its main level then includes that move. Annealing, which wasn't done, would let an ionised one find lower sites and the glass close up further about it, and so raise its levels. A formation energy has the Fermi level at the conduction edge, counts O from ½O₂ and H from ½H₂ at rest, and has Kumagai and Oba's correction for a charge's images. A level (q/q′) is the Fermi level at which those charges tie. Levels are counted from the same method's conduction edge in the perfect cell, with its atoms at rest, so a negative one is in the gap and a positive one in the band. That edge is at Γ, from a 2×2×2 mesh. Electrons that spread over more than a quarter of the atoms are the band's, and give no value. Atoms' shares and charges, lengths and harmonic wavenumbers are r²SCAN's. A free energy adds the ideal gas and three modes for each atom that comes or goes, and no other change in the film's vibrations or edges. To see whether the glass itself had relaxed, each full shell's form was undone, with any missing O put back in the best of up to 25 holes. A form one hop away wasn't, and may include such a gain. It's the end of one of the lowest few hops, and others may end lower. In, Ga and Zn count as bonded to O within 2.65, 2.35 and 2.5 Å, and to H within 2.45, 2.2 and 2.25. A bond to O is broken or made if it passes that by 0.15 Å on both sides. Coordinates are in Å from the O, the vacant site, the H or the middle of two H.", "film's_making": "The film is modelled by 8 cubic, periodic and stoichiometric cells of 168 atoms, with no surface and no hydrogen of their own. A learned potential cooled each from a melt, at 10 K/ps from 1,900 to 700 K, at no pressure. r²SCAN relaxed the cells to zero pressure, though a cube keeps a shear stress of about 1 GPa, and aged them: it put a vacancy (neutral, and +2) or a proton at each O, or a hydride beside each metal atom, relaxed, undid that and relaxed again, and kept any form that was over 0.04 eV lower with no O–O or metal–metal bond. A wider search can still find lower ones. A sputtered or ALD film isn't made so, and its structure may differ.", "known_errors": "At 34 sites r²SCAN's search was repeated with twice the effort and another seed. Of their 60 forms, 49 kept their energy within 0.05 eV. Seven came out lower, by up to 0.4 eV (about 30% of r²SCAN's gap), and four higher, by up to 0.75. Forms in five compositions were relaxed again in cells eight times as large, in r²SCAN at the lower cutoff and with no new search. Some bare vacancies then gave their electrons to the band, and fell by 0.4 to 1.5 eV (30% of r²SCAN's gap or more), so the small cell can hold forms that a film wouldn't. They were all three neutral ones whose filled level lay within 0.3 eV of the conduction edge, three of 13 from there to 0.7, and seven of nine at +1 within 0.6, but none of 13 deeper forms. With electrons kept at the defect, 39 levels moved by 0.05 eV (root mean square; 4% of that gap), and 81 formation energies by 0.06, but 20 others, in which more than five atoms move over 0.5 Å, by 0.18 (15%). At the same structures, 16 r²SCAN levels differed in VASP by 0.04 eV, and 40 formation energies by 0.07 (root mean squares; 3 and 5% of the gap). From each method's conduction edge, 29 levels lay on average 0.57 eV higher in r²SCAN than in the RPA with G₀W₀'s edge, and 0.40 higher in HSE06 (19 and 14% of G₀W₀'s gap). DD-PBE0's and HISS's differed from the RPA's by 2 and 5% of it (root mean squares), though their gaps are 17% wider. Where the ionised vacancy barely stays at its site, how far it settles depends on the search. ", "lab_check": "We found no measured thermodynamic level or formation energy of this defect in an amorphous film, so those and their trends with composition are unchecked. In crystalline ZnO, each method makes the vacancy deep, with no stable +1 charge, as is observed. Its filled level's depth there was 32% (1.0 eV) less than its absorption peak's energy in HSE06, which misses our bar of 0.8 eV, and 9 to 11% less in DD-PBE0 and HISS. With no bar set, 53 neutral vacancies' filled levels in amorphous InGaZnO₄ were compared with the mean optical depths of states in two sorts of transistor, which were put down to vacancies only by comparison with DFT. On average HSE06's were 17 and 31% too shallow, DD-PBE0's 36 and 13% too deep, and HISS's within 15%. HSE06's gap of amorphous InGaZnO₄ is 21% under measured ones, and DD-PBE0's and HISS's are 8 to 9% over.", "cell": {"atoms": "In12 Ga36 Zn24 O96", "side_Å": 12.81, "film's_density_g/cm³": 5.48}, "site": "cell 2, site 142 (InGa2), an O that was chosen at random, apart from its cell's others", "that_O_in_the_perfect_film": {"its_metals_(and_how_many_O_each_has)": "Ga at 1.85 Å (4 O), Ga at 1.86 Å (4 O), In at 2.21 Å (5 O)", "Bader_charge_e": -1.31, "electron's_potential_energy_over_the_mean_at_O_eV": -0.48, "atoms_within_3.5_Å_xyz": "O 0.00 0.00 0.00; Ga 1.71 0.58 0.42; Ga -1.03 -0.73 1.37; In -0.30 -0.15 -2.18; O -2.47 -1.16 0.28; O 2.71 -0.58 -0.58; O 1.84 0.56 2.25; O -1.30 0.65 2.59; O 0.71 1.63 -2.55; O -2.23 0.97 -2.02; O 0.34 3.19 0.46; O -0.63 -2.20 2.34; O 1.24 -1.48 -2.77; O 2.74 1.96 -0.29; Zn -1.91 -2.57 -1.15; In -1.18 2.71 1.85"}, "cell's_gap_eV": {"r²SCAN": 1.63, "HSE06": 2.78, "DD-PBE0": 3.92, "HISS": 3.7, "HSE06, relaxed": 2.83}, "calculated_static_permittivity_in_the_correction": 11.3, "charges": [{"charge": "+2", "starting_structures": "25, of which 9 went to another place or bonding", "film's_change": {"furthest_move": "Zn by 1.83 Å", "move_over_0.5_Å": "2 Zn, 3 Ga and 5 O", "bonds_broken": "1 Ga–O and 3 Zn–O", "bonds_made": "4 Ga–O and 3 Zn–O"}, "atoms_within_3.5_Å_xyz": "Ga 1.66 1.29 0.52; O 2.18 -0.10 -0.54; O 0.11 2.30 0.17; In -0.39 -0.22 -2.61; O -2.41 -1.14 0.40; Ga -1.81 -1.08 2.13; O -1.30 0.65 2.64; O 1.90 0.81 2.29; O 0.48 1.71 -2.56; O -2.24 0.84 -2.00; O 1.84 -2.51 1.10; O 1.24 -1.50 -2.70; Zn -1.86 -2.55 -1.13; In -1.19 2.70 1.79; Ga 2.91 -1.84 -0.33; O -0.63 -2.37 2.48; Ga -0.11 3.15 -1.52", "formation_energy_eV": {"r²SCAN": 4.44, "HSE06": 4.85, "DD-PBE0": 5.93, "HISS": 6.29, "HSE06, relaxed": 4.9}, "of_which_the_images'_correction_in_r²SCAN_eV": 0.35, "a_lower_form_one_hop_away": {"hop": "the vacancy moves", "barrier_in_r²SCAN_eV": 0.9, "formation_energy_eV": {"r²SCAN": 3.6, "HSE06": 3.89, "DD-PBE0": 4.91, "HISS": 4.98, "HSE06, relaxed": 3.93}}}, {"charge": "+1", "starting_structures": "4, of which 1 gave electrons to the conduction band", "trapped_electrons": {"of_the_highest_filled_level": "Ga with 3 O has 20% (and gains 0.38 e), Ga with 3 O has 20% (and gains 0.38 e)", "closest_of_those_metals": "Ga–Ga at 3.01 Å, against 3.18 in the perfect film"}, "film's_change": {"furthest_move": "In by 0.47 Å"}, "trapped_electrons'_Kohn–Sham_level_eV": {"r²SCAN": -1.68, "HSE06": -2.42, "DD-PBE0": -3.47, "HISS": -3.13, "HSE06, relaxed": -2.37}, "formation_energy_eV": {"r²SCAN": 5.45, "HSE06": 5.61, "DD-PBE0": 6.19, "HISS": 6.5, "HSE06, relaxed": 5.62}, "of_which_the_images'_correction_in_r²SCAN_eV": 0.13}, {"charge": "0", "starting_structures": "28", "trapped_electrons": {"in_a_bond_whose_level_is_mixed_with_r²SCAN's_highest_valence_state,_or_lies_under_it": "Ga with 3 O (and gains 0.62 e), Ga with 3 O (and gains 0.61 e)", "closest_of_those_metals": "Ga–Ga at 2.51 Å, against 3.18 in the perfect film"}, "film's_change": {"furthest_move": "In by 0.48 Å"}, "atoms_within_3.5_Å_xyz": "Ga 1.40 0.39 0.50; Ga -0.77 -0.61 1.26; O -2.28 -1.07 0.23; O 2.48 -0.68 -0.55; In -0.37 -0.16 -2.66; O -1.29 0.67 2.58; O 1.89 0.59 2.31; O 2.47 1.83 -0.19; O 0.70 1.63 -2.65; O -2.23 0.96 -2.09; O -0.61 -2.15 2.30; O 0.26 3.22 0.41; Zn -1.84 -2.49 -1.19; O 1.25 -1.48 -2.86", "trapped_electrons'_Kohn–Sham_level_eV": {"HSE06": -2.44, "DD-PBE0": -3.48, "HISS": -3.13, "HSE06, relaxed": -2.48}, "formation_energy_eV": {"r²SCAN": 4.13, "HSE06": 3.94, "DD-PBE0": 4.02, "HISS": 4.35, "HSE06, relaxed": 3.93}}], "level_(+2/0)_from_the_conduction_edge_eV": {"r²SCAN": -0.15, "HSE06": -0.46, "DD-PBE0": -0.95, "HISS": -0.97, "HSE06, relaxed": -0.49}, "that_level_with_the_lower_forms_one_hop_away_eV": {"r²SCAN": 0.27, "HSE06": 0.03, "DD-PBE0": -0.44, "HISS": -0.31, "HSE06, relaxed": 0.0}, "stable_charge_at_the_conduction_edge,_before_any_hop": {"r²SCAN": "0", "HSE06": "0", "DD-PBE0": "0", "HISS": "0", "HSE06, relaxed": "0"}, "those_methods_agree_on_it": true, "levels_with_every_charge_at_the_chosen_site_eV": {"(+2/+1)": {"r²SCAN": 1.01, "HSE06": 0.76, "DD-PBE0": 0.26, "HISS": 0.2, "HSE06, relaxed": 0.72}, "(+1/0)": {"r²SCAN": -1.32, "HSE06": -1.67, "DD-PBE0": -2.17, "HISS": -2.15, "HSE06, relaxed": -1.69}}, "correlation_energy_U_there,_the_second_electron's_level_less_the_first's_eV": {"r²SCAN": -2.33, "HSE06": -2.42, "DD-PBE0": -2.43, "HISS": -2.35, "HSE06, relaxed": -2.41}, "notes": ["At charge +2, the film doesn't go back once the defect is undone, but in r²SCAN stays 0.31 eV over where it began.", "In r²SCAN and HSE06, the other charge is the stable one after that hop."], "note_on_the_runs": "A run of rough relaxations has up to four, with the time of all and the steps of the longest.", "run_times": ["rough r²SCAN relaxations of a search, in our DFT code, 33 runs (167 to 168 atoms): 31 to 699 s each on 8 vCPUs (AMD EPYC, Intel Xeon).", "relaxations with a learned potential, and not DFT, 2 runs (167 atoms): 7 to 8 s each on one shared H100.", "r²SCAN relaxation and single point, in our DFT code, 5 runs (167 to 168 atoms): 171 to 411 s each on 8 vCPUs (AMD EPYC).", "single points in HSE06, DD-PBE0, HISS, with the search for lower states, in our DFT code, 4 runs (167 to 168 atoms): 38 to 175 s each on one H200.", "HSE06 relaxation and single point, in our DFT code, 3 runs (167 atoms): 20 to 68 s each on one H200.", "rough r²SCAN relaxations of a search, in our DFT code, 2 runs (167 atoms): 464 to 502 s each on 4 vCPUs (Intel Xeon).", "the molecule O₂ in each method, in our DFT code (2 atoms): 68 s on one H200.", "r²SCAN force constants by finite differences, in our DFT code (168 atoms): 183 s on 8 vCPUs (AMD EPYC).", "HSE06 relaxation and single point, in our DFT code (168 atoms): 20 s on one H100.", "single points in r²SCAN, HSE06, DD-PBE0, HISS, with the search for lower states, in our DFT code (168 atoms): 127 s on one H200.", "single points in HSE06, with the search for lower states, in our DFT code (168 atoms): 43 s on one H200."]}